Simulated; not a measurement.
{"formula": "CoRuGa2", "space_group": "P4/mmm", "property": "Bader charges", "method": {"name": "r²SCAN, with Bader's analysis of the density", "program": "our DFT code", "known_error": "In our tests on over 100 crystals, our DFT code's and VASP's mean charges of an element differed by 0.01 e in the median, and by about 0.3 e at most, in perchlorates, where our DFT code's match a calculation with all the electrons."}, "notes": ["A Bader charge is not an oxidation state: in a salt it's usually smaller, and in an alloy it also counts how the atoms share the space.", "Our own script averages the atoms' charges, and gives any maximum of the density on a bond between two like atoms of a non-metal or metalloid to those atoms.", "Electrons between the atoms, as in an electride, count as an atom's unless the density has a maximum there.", "The remaining notes are on the crystal's structure and ground state.", "r²SCAN puts the magnetic metals Cr, Fe and Co too low in energy beside many of their compounds, so one that has been made can seem unstable, most of all where that element is among its competing phases.", "r²SCAN can give a metal moments that are too large, or that the real one lacks, and can choose the wrong order."], "caution": "The crystal's structure or ground state is in some doubt; see the notes after the results.", "values": {"mean_charges_e": {"Co": -0.25, "Ru": -0.63, "Ga": 0.44}, "mean_basin_volumes_Å3": {"Co": 12.2, "Ru": 15.9, "Ga": 11.2}}, "structure": {"cell": {"a": 2.959, "c": 5.787}, "sites": [["Co", "1a", 0, 0, 0], ["Ru", "1b", 0, 0, 0.5], ["Ga", "2h", 0.5, 0.5, 0.2416]], "relaxed_in": "r²SCAN", "starting_structure": "a calculated one from the Open Quantum Materials Database"}, "ground_state": {"method": "r²SCAN", "program": "our DFT code", "energy_above_hull_meV_per_atom": 74, "magnetic_order": "antiferromagnetic"}, "notes_on_the_results": {"notes": ["The remaining notes are on the crystal's structure and ground state.", "Another structure of this formula, one from the Materials Project in space group Fm-3m, lies 12 meV per atom below the crystal.", "In its magnetic order, a distortion strains the crystal by up to 0.9%, which is averaged out in the structure that is given."]}, "run_times": {"this_property": ["Our DFT code, r²SCAN single point with Bader charges (8 atoms, 864 k-points, spin-polarised): 42 s on 16 vCPUs (AMD EPYC)."]}}